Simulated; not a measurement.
{"formula": "Ca5Ag2Sb", "space_group": "I4/mcm", "property": "plasma frequency and Fermi velocity", "method": {"name": "r²SCAN", "program": "The DFT code and BoltzTraP2 26.3.1", "known_error": "In our tests on 28 metals, its plasma frequencies missed the measured ones by 13% in the median and were mostly too high, most of all in the magnets Fe and FeSn, at 1.7 and 2.6 times the measured."}, "notes": ["BoltzTraP2 interpolated the bands from 728 irreducible k-points. The sums over the Fermi surface are at 300 K, without spin–orbit coupling. The plasma frequency is Drude's, unscreened. All electrons are taken to have one mean free path λ, which isn't calculated. Correlations that make electrons heavier are left out.", "These are the figures of the magnetic order that is given, and can change much with that order."], "caution": "The crystal's structure or ground state is in some doubt; see the notes after the results.", "values": {"plasma_frequency_eV": 2.09, "rms_fermi_velocity_1e5_m_per_s": 3.23, "resistivity_times_mean_free_path_1e-16_ohm_m2": 38.8, "lowest_plasma_frequency_eV": 2.03, "highest_plasma_frequency_eV": 2.2, "resistivity_times_mean_free_path_along_best_axis_1e-16_ohm_m2": 36.4, "resistivity_times_mean_free_path_along_worst_axis_1e-16_ohm_m2": 40.2, "spin_polarisation_of_current_percent": 23}, "structure": {"cell": {"a": 8.012, "c": 14.827}, "sites": [["Ca", "4c", 0, 0, 0], ["Ca", "16l", 0.1694, 0.6694, 0.1431], ["Ag", "8h", 0.3769, 0.8769, 0], ["Sb", "4a", 0, 0, 0.25]], "relaxed_in": "r²SCAN", "starting_structure": "a calculated one from the Alexandria database"}, "ground_state": {"method": "r²SCAN", "program": "dft", "energy_above_hull_meV_per_atom": 35, "magnetic_order": "ferromagnetic"}, "notes_on_the_results": {"notes": ["The plasma frequency is 2.03 eV in the ab plane and 2.20 along c, with a root mean square of 2.09.", "The resistivity times λ is 40.2 × 10⁻¹⁶ Ω m² in the ab plane and 36.4 along c, with a harmonic mean of 38.8.", "The mean plasma frequency is 1.64 eV for the majority spin and 1.29 eV for the minority spin, which add in squares. In these sums the two spins have 0.30 and 0.17 states per eV and atom, with root-mean-square velocities of 3.18 and 3.32 × 10⁵ m/s. With one relaxation time, the current's spin polarisation is 23%, in favour of the majority spin.", "The remaining notes are on the crystal's structure and ground state.", "DFT often gives a metal weak moments that the real one lacks, so this one's may not be real."]}, "run_times": {"this_property": ["r²SCAN single point with band energies, 10 runs (16 atoms, 200 k-points, spin-polarised): from 37 s (bands at 22 k-points) to 2.3 min (bands at 320 k-points) on 16 vCPUs, summing to 15 min.", "BoltzTraP2, band interpolation and Boltzmann transport, 5 runs (16 atoms, 18 bands): from 3 s (22 irreducible k-points) to 9 s (728 irreducible k-points) on 4 vCPUs (Intel Xeon), summing to 22 s.", "Together these used 4.0 vCPU-hours."]}}